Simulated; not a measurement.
{"formula": "KNa2P", "space_group": "Pmmn", "property": "effective masses", "method": {"name": "r²SCAN+rVV10 without spin–orbit coupling or phonons, as the bare bands' conductivity masses, averaged over each edge's carriers at 300 K", "program": "The DFT code and BoltzTraP2 26.3.1", "known_error": "In our tests against HSE06 with spin–orbit coupling, r²SCAN's mean masses were 8% off for the electrons of 12 semiconductors and 13% off for the holes of nine, which were mostly too light."}, "notes": ["A carrier's mass is the harmonic mean over directions.", "The distance to the next band is the least at one k-point, among the states within 0.1 eV of the edge."], "caution": "The crystal's structure or ground state is in some doubt; see the notes after the results.", "values": {"electron_mass_mₑ": 0.17, "electron_masses_by_direction_mₑ": {"along c": 0.15, "along a": 0.17, "along b": 0.17}, "electron_density_of_states_mass_mₑ": 0.16, "effective_density_of_conduction_states_at_300_K_per_cm3": 1.6e+18, "conduction_bottom_at": "Γ", "distance_to_the_next_conduction_band_eV": 0.7, "hole_mass_mₑ": 1.5, "hole_masses_by_direction_mₑ": {"along a": 0.66, "along b": 3.0, "along c": 6.4}, "hole_density_of_states_mass_mₑ": 4.7, "effective_density_of_valence_states_at_300_K_per_cm3": 2.6e+20, "valence_top_at": "Γ", "distance_to_the_next_valence_band_eV": 0.0}, "structure": {"origin_choice": 2, "cell": {"a": 4.912, "b": 6.455, "c": 6.925}, "sites": [["K", "2a", 0.25, 0.25, 0.0661], ["Na", "4e", 0.25, 0.023, 0.6186], ["P", "2b", 0.25, 0.75, 0.2835]], "relaxed_in": "r²SCAN+rVV10", "starting_structure": "a calculated one from the Alexandria database"}, "ground_state": {"method": "r²SCAN+rVV10", "program": "dft", "energy_above_hull_meV_per_atom": 27, "magnetic_order": "none"}, "notes_on_the_results": {"notes": ["The remaining notes are on the crystal's structure and ground state.", "Another structure of this formula, one built by analogy with a form of KNa₂Sb, in space group Fm-3m, lies 11 meV per atom below the crystal.", "At its size, the gap in r²SCAN+rVV10 is typically 20 to 40% too narrow, by our tests, and can be under half the real one."]}, "run_times": {"this_property": ["r²SCAN+rVV10 single point with band energies (8 atoms, 120 k-points, bands at 54 k-points): 15 s on 4 vCPUs (Intel Xeon).", "r²SCAN+rVV10 single point with band energies, 5 runs (8 atoms, 120 k-points): from 4 s (bands at 249 k-points) to 10 s (bands at 274 k-points) on 16 vCPUs, summing to 34 s.", "BoltzTraP2, band interpolation and Boltzmann transport (8 atoms, 5 bands, 804 irreducible k-points): 27 s on 4 vCPUs (Intel Xeon).", "Together these used 12 vCPU-minutes."]}}